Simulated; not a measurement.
{"formula": "CdTe", "space_group": "Fm-3m", "property": "band gap", "method": {"name": "HSE06, without phonons or spin–orbit coupling, but for the values that name the coupling", "program": "dft", "known_error": "In our tests HSE06 closed several narrow gaps, of up to 0.3 eV, and an optical one of 0.75 eV. A zero can also be false where the real crystal has a lower symmetry."}, "notes": ["The calculation keeps the crystal's symmetry, so it could miss a gap that needs orbitals or charges to order, or atoms to pair."], "structure": {"cell": {"a": 6.044}, "sites": [["Cd", "4a", 0, 0, 0], ["Te", "4b", 0.5, 0.5, 0.5]], "relaxed_in": "r²SCAN+rVV10", "starting_structure": "a calculated one from the Materials Project"}, "values": {"band_gap_eV": 0.0, "band_gap_with_spin_orbit_eV": 0.0}, "measured": ["Measured on CdTe (F-43m): band gap 1.5 eV (bulk).", "Measured on CdTe (sphalerite, F-43m): band gap 1.5 eV (at Γ).", "Measured on CdTe (F-43m): band gap 1.44 eV (298 K)."], "ground_state": {"method": "r²SCAN+rVV10", "program": "dft", "energy_above_hull_meV_per_atom": 119, "band_gap_eV": 0.0, "band_gap_with_spin_orbit_eV": 0.0, "magnetic_order": "none"}, "notes_on_the_results": {"notes": ["When HSE06 is made self-consistent with spin–orbit coupling, there is still no gap.", "The remaining notes are on the crystal's structure and ground state.", "The crystal lies 119 meV per atom above another structure of this formula, a measured one (COD 9008840) in space group F-43m."]}, "run_times": {"this_property": ["HSE06 single point with band energies (2 atoms, 7×7×7 k-mesh, bands at 3 k-points): 11 s on 16 vCPUs (AMD EPYC).", "r²SCAN+SOC single point with band energies (2 atoms, 8×8×8 k-mesh, with a search for the band edges): 20 s on 4 vCPUs (Intel Xeon).", "HSE06+SOC single point with band energies (2 atoms, 7×7×7 k-mesh, bands at 3 k-points): 64 s on 16 vCPUs (AMD EPYC).", "r²SCAN single point, 2 runs (2 atoms): 1 s (6×6×6 k-mesh) and 2 s (16×16×16 k-mesh) on 4 vCPUs (AMD EPYC).", "r²SCAN single point with band energies (2 atoms, 9×9×9 k-mesh, bands at 132 k-points): 2 s on 4 vCPUs (AMD EPYC).", "Together these used 22 vCPU-minutes."]}}